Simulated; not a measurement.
{"formula": "Zn4(P2Se6)3", "space_group": "C2/m", "property": "spin–orbit splittings at the band edges", "method": {"name": "r²SCAN with spin–orbit coupling", "program": "dft", "known_error": "In our tests on 11 semiconductors with no atom heavier than tellurium, r²SCAN's split-off energies were typically 5% under the measured ones (in Carrier and Wei, arXiv:cond-mat/0403409), while its gaps are usually too narrow, and its spin splittings have had only one test against measurement (Sakano et al., arXiv:1205.3005)."}, "notes": ["The bands, and so the gap, were made self-consistent with spin–orbit coupling, with no atom moved.", "The crystal has an inversion, which with time reversal keeps every level twofold, so no band's spins are split.", "Coordinates of k are in the reciprocal axes of the conventional cell."], "caution": "The crystal's structure or ground state is in some doubt; see the notes after the results.", "values": {"r²SCAN_gap_without_the_coupling_eV": 1.12, "r²SCAN_gap_with_the_coupling_eV": 1.11, "valence_top_at": "near k = (0.77, 0, 0.03)", "conduction_bottom_at": "Γ", "valence_spin_splitting_meV": 0, "valence_spin_splitting_coefficient_α_eV_Å": 0, "conduction_spin_splitting_meV": 0, "conduction_spin_splitting_coefficient_α_eV_Å": 0}, "structure": {"cell": {"a": 19.1, "b": 11.138, "c": 6.776, "beta": 95.94}, "sites": [["Zn", "8j", 0.1258, 0.174, 0.1812], ["P", "4i", 0.0235, 0, 0.8544], ["P", "4i", 0.2794, 0, 0.1279], ["P", "4i", 0.3754, 0, 0.7873], ["Se", "4i", 0.0751, 0, 0.352], ["Se", "4i", 0.2553, 0, 0.7879], ["Se", "4i", 0.3983, 0, 0.1258], ["Se", "8j", 0.0817, 0.1665, 0.8301], ["Se", "8j", 0.0809, 0.3469, 0.3526], ["Se", "8j", 0.2525, 0.1676, 0.266]], "relaxed_in": "r²SCAN+rVV10", "starting_structure": "a guess, made by putting other elements into another crystal's structure, and relaxing or resizing it with learned potentials"}, "ground_state": {"method": "r²SCAN+rVV10", "program": "dft", "energy_above_hull_meV_per_atom": 9, "magnetic_order": "none"}, "notes_on_the_results": {"notes": ["Without the coupling, neither edge is a threefold level that lies clear of the other bands, so no split-off energy is given.", "The remaining notes are on the crystal's structure and ground state.", "At its size, the gap in r²SCAN+rVV10 is typically 20 to 40% too narrow, by our tests, and can be under half the real one."]}, "run_times": {"this_property": ["r²SCAN single point (28 atoms, 12 k-points): 25 s on 4 vCPUs (Intel Xeon).", "r²SCAN single point (28 atoms, 60 k-points): 38 s on 16 vCPUs (Intel Xeon).", "r²SCAN single point with band energies, 3 runs (28 atoms, 12 k-points): from 23 s (bands at 26 k-points) to 33 s (bands at 27 k-points) on 16 vCPUs (Intel Xeon), summing to 85 s.", "r²SCAN+SOC single point with band energies (28 atoms, 12 k-points, with a search for the band edges over many further k-points): 23 s on 16 vCPUs (AMD EPYC).", "Together these used 41 vCPU-minutes."]}}